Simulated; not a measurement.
{"step": "Ti(NH)I2* + H* → Ti(NH)I* + HI*", "face": "TiN(100)", "about": "Part of a network of reactions for the thermal atomic layer deposition of TiN on itself. The slab was cut from the crystal at rev-vdW-DF2's lattice (a = 4.230 Å), and is 6.4 Å thick, with its lowest 50% of atoms held and N and Ti outermost. In rev-vdW-DF2 it had the lowest surface energy of 6 endings with the film's own formula, of 6 low-index faces that aren't polar, each in its smallest cell. In rev-vdW-DF2's tests of this slab with Cl, CO and an adatom, a finer k-mesh than the energies' moved an energy of adsorption by up to 0.03 eV (1.4%), a wider cell (where the site was the same) by 0.010 eV (0.5%), and more held layers by 0.12 eV (6.2%), where the percentages are of those energies' mean size. Its low work function can bring the program's warning of density in the vacuum, but 7.5 Å more vacuum moved the energies of NH₃, NH₂ and Br by under 0.001 eV (0.1% of their binding). Vibrations are taken on a rigid slab, so by the reduced mass the stretch of a bond to one of its N, other than H's, can be a quarter or more too low.", "method": "Plane-wave PAW DFT in our DFT code. rev-vdW-DF2 made the structures and vibrations, from starts that learned potentials proposed, and r²SCAN+rVV10, optB88-vdW and RPBE are single points on those structures. optB88-vdW is close kin to rev-vdW-DF2, so their agreement shows little, and RPBE has no dispersion, so it binds large fragments too weakly. A star marks what is adsorbed. Each fragment is alone in its cell on a clean face, where a film that grows is crowded and rough. Energies are electronic, with no zero-point energy unless they say so. The slab is Ti48N48, with its lowest 48 atoms held, in a cell of 1.07 nm² by 22.5 Å, with a dipole correction. Its k-mesh is 2×2 shifted for structures and 3×3 for energies, which are extrapolated from a Gaussian smearing of 0.2 eV. Each energy had a search for lower electronic states. rev-vdW-DF2's also tested for a magnet, and the other methods have spin only where it found one. Wavenumbers are with the slab held still, so by the reduced mass the stretch of a bond to one of its atoms is too low, by up to about half where that atom is much the lighter. Reactants and products are each at their lowest found, and apart, from runs that aren't among those timed here. Atoms count as bonded within 1.22 times the sum of their covalent radii plus 0.1 Å, and hollows of different stacking aren't told apart.", "search": "The learned potential PET-MAD began 18 scans and 40 guesses with the bonds half made, and refined the lowest, which it also tried at 24 other places. Another learned potential climbed from 32 copies of the lowest tops. DFT tried 1 of the lowest paths, and a lower one may exist. Moves between sites and conformers are taken to be faster than the step. One calculator jumped between all these structures, which is the likely cause of any warning on its trajectory's energy.", "known_errors": ["Against 15 barriers of small molecules on Ru, Rh, Ir and NiAl, derived from measurements (three are those of functionals that match molecular beams, one of them RPBE), the mean absolute error was 0.41 eV (46% of the mean size) in rev-vdW-DF2, 0.50 (55%) in r²SCAN+rVV10, 0.35 (39%) in optB88-vdW and 0.16 (18%) in RPBE. On average rev-vdW-DF2 put the 7 from the gas 0.56 eV (77%) too low, the 5 splittings on the surface 0.29 eV (31%) too low and the 3 recombinations 0.28 eV (22%) too high. In rev-vdW-DF2, 29 differences between them of over 0.2 eV (0.87 on average) were 58% off, and 86% had the right sign. So rev-vdW-DF2 missed our pass mark (0.2 eV and 25%, with differences under 50% off and 85% right in sign). RPBE met it. Trends between faces are barely tested. No measured case had a halogen, a precursor or a large ligand, or was on Mo or a silicide.", "In all 26 whole reactions that were checked against tabulated enthalpies (of metal halides, carbonyls and RuO₄), all four methods put the way from the gaseous precursor to the film too far uphill, by a mean 1.6 to 1.9 eV a molecule (47% to 57% of the mean size). Their spread doesn't show this error, and how it's shared among the steps is unknown.", "A random 162 steps were searched again on PET-MAD alone, about three times as hard and from another seed. In rev-vdW-DF2 its top was over 0.1 eV lower (about 14% of a typical barrier) in 24, and that much higher in 11. Only 10 of the lower ones were converged saddles that lead to the products, and those were at most 0.5 eV lower.", "As a test of the program alone, VASP made r²SCAN+rVV10 single points on the same structures for 1099 steps of smaller fragments without spin. Its barriers differed from our DFT code's by a mean 0.004 eV (0.6% of their mean size), and by at most 0.03."], "outcome": "On the lowest proposed path DFT couldn't converge this step's saddle, so the barrier is only an estimate, which may be too high or too low. The top is no stationary point: DFT relaxed it with its reacting coordinates held where PET-MAD's path was highest, and with springs on any other bond within the adsorbate that was about to part. ", "reaction_energy_eV": {"rev-vdW-DF2": 2.07, "r²SCAN+rVV10": 2.3, "optB88-vdW": 2.15, "RPBE": 1.97, "range": "0.33 eV, 16% of their mean size (0.23 eV without RPBE)", "signs": "agree"}, "in_rev-vdW-DF2": {"apart": {"Ti(NH)I2*": "Ti to 1 N and 4 Ti; I to 1 Ti (×2); N to 1 Ti", "H*": "H to 1 Ti", "Ti(NH)I*": "Ti to 1 N and 4 Ti; I to 1 Ti; N to 1 Ti", "HI*": "I to 1 Ti"}, "at_the_top": {"bonds_to_the_slab_Å": {"Ti1–N(s)": [1.92], "Ti1–Ti(s)": [2.82, 3.0, 3.04, 3.08], "I2–Ti(s)": [3.12], "I3–Ti(s)": [3.15], "N4–Ti(s)": [2.08]}, "own_bonds_Å": {"Ti1–I2": 2.71, "Ti1–N4": 1.82, "N4–H5": 1.02, "I3–H6": 1.7}, "bader_charge_e": -0.34, "bader_charges_e": {"Ti1": 1.36, "I2": -0.63, "I3": -0.12, "N4": -1.34, "H5": 0.36, "H6": 0.03}, "work_function_eV": {"clean": 3.17, "with_it": 3.86}, "d_band_centre_of_the_bonded_atoms_when_clean_eV": 0.79, "moment_of_the_cell_μB": 0.61, "largest_move_of_a_slab_atom_Å": 0.23, "wavenumbers_cm-1": "39i 25 36 47 51 82 90 157 206 271 299 381 399 427 547 740 1525 3435", "structure_Å": "Ti1 0.00 0.00 1.95; I2 -0.71 2.37 3.04; I3 3.52 3.00 3.03; N4 0.38 -1.77 2.12; H5 0.52 -2.58 2.73; H6 2.41 2.72 1.76; Ti(s) -0.45 2.28 -0.07; Ti(s) 2.17 0.53 -0.11; Ti(s) -2.16 -0.33 -0.11; Ti(s) 0.44 -2.04 0.06; N(s) 0.01 0.12 0.04; Ti(s) 3.77 3.04 -0.12"}}, "notes": ["In rev-vdW-DF2, r²SCAN+rVV10, optB88-vdW the top lies below the reactants or the products, so the barrier is only the rise to the higher of those."], "run_times": ["a search for a fragment's poses with the learned potential PET-MAD (101 atoms): 468 s on 16 vCPUs (AMD EPYC).", "a search for a step's saddles with the learned potential PET-MAD (102 atoms): 1,378 s on 16 vCPUs (AMD EPYC).", "rev-vdW-DF2 search for a saddle and its ends in our DFT code, with the learned potential PET-MAD choosing the steps, 2 runs (102 atoms): 1,116 to 5,164 s each on 16 vCPUs (AMD EPYC, Intel Xeon).", "rev-vdW-DF2 relaxation of a slab in our DFT code (96 atoms): 72 s on 16 vCPUs (Intel Xeon).", "rev-vdW-DF2 single point on a slab in our DFT code, with a search for lower electronic states, 2 runs (96 atoms): 50 to 317 s each on 16 vCPUs (AMD EPYC, Intel Xeon).", "r²SCAN+rVV10 single point on a slab in our DFT code, with a search for lower electronic states (96 atoms): 131 s on 16 vCPUs (AMD EPYC).", "optB88-vdW single point on a slab in our DFT code, with a search for lower electronic states (96 atoms): 105 s on 16 vCPUs (Intel Xeon).", "RPBE single point on a slab in our DFT code, with a search for lower electronic states (96 atoms): 47 s on 16 vCPUs (Intel Xeon).", "searches for saddles and their ends with a learned potential, and not DFT (102 atoms): 28 s on one shared H100.", "rev-vdW-DF2 single point on a slab in our DFT code, with a search for lower electronic states (102 atoms): 363 s on 32 vCPUs (Intel Xeon).", "r²SCAN+rVV10 single point on a slab in our DFT code, with a search for lower electronic states (102 atoms): 666 s on 32 vCPUs (Intel Xeon).", "optB88-vdW single point on a slab in our DFT code, with a search for lower electronic states (102 atoms): 562 s on 32 vCPUs (Intel Xeon).", "RPBE single point on a slab in our DFT code, with a search for lower electronic states (102 atoms): 959 s on 32 vCPUs (Intel Xeon).", "rev-vdW-DF2 force constants of an adsorbate by finite differences in our DFT code (102 atoms): 1,632 s on 16 vCPUs (Intel Xeon)."]}